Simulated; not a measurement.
{"series": "Al in place of the Ge on the dangling bonds in a stack of GeO₂ on Ge(001)", "what_changes": "the site", "about": "These values are gathered from the members' own records, and the series may have further members that aren't given here. A pair of members is compared in the methods that have both. The methods disagree on it if two put it in opposite orders, each by more than any stated margin, and it's otherwise too close to tell if one is within that margin. Signs are counted likewise. A percentage is null where the mean size is within the margin. Agreement between methods doesn't show that they're right.", "quantities": [{"quantity": "the energy that passivation takes up, in eV, with atoms exchanged with their elements and the Fermi level at mid-gap in Ge", "methods_and_checks": ["Plane-wave PAW DFT, with waves that fade out about a cutoff of 510 eV and end at 561, the one k-point (¼, ¼, ¼) and 0.01 eV of Gaussian smearing. The meta-GGA r²SCAN and the screened hybrid HSE06 each relaxed all the atoms, at a fixed lattice. The learned potential PET-MAD proposed the forms. Each defect is in its lowest held charge, and a group such as OH is whole unless a note says otherwise. A layer's band edges are calculated apart, in the same functional on a k-mesh, and lined up by the potential at its inner atoms. They are the bulk material's, and lack a thin layer's confinement, though a monolayer's are those of the lone sheet. A crystal's have r²SCAN's shift from spin–orbit coupling, which nothing else has, and a glass's lie in the tails of its bands. Against 10 measured activation energies of H₂'s reaction with dangling bonds and of the H's loss, with zero-point terms, HSE06 was 0.35 eV off on average (16% of their size). That missed our marks, but beat predicting no change between like cases. The others' mean misses were: HISS 0.36 eV (17%), r²SCAN 0.39 eV (18%). At the Si and Ge of a channel, its barriers counted from H₂ in the gas were on average 0.33 eV too low (21%), and its energies to free an H atom 0.48 eV too high (18%). Some of the measured barriers count from H₂ dissolved in the oxide, which could move that first error by 0.1 eV (6%) either way. Those are all in Si, SiGe, SiC or SiO₂, and no other material's, passivant's or step's energy was checked. r²SCAN's anharmonic X–H stretches were on average 2.6% from 12 measured ones, some of them on free surfaces. That failed our check, as it did no better between like cases than predicting no change. Against 10 measured levels of dangling bonds at Si and SiC under SiO₂, HSE06 was 0.58 eV off on average (28% of the gap). That failed our check, as it did no better between like cases than predicting no change. On Si its +1/0 levels were on average 0.31 eV too low (28%), and its 0/−1 levels 0.13 eV too high (12%). On SiC those of a C adatom over a second-layer C, which may not be the measured centre, were 2.01 eV too high (62%). Against 46 measured levels of main-group defects in bulk crystals, placed in the middle of such stacks' channels, HSE06 gave a value for 43, and was 0.13 eV off on average (7% of the gap). That missed our marks, but beat predicting no change between like cases. Against 24 measured levels of transition metals placed likewise, HSE06 was 0.18 eV off on average (13% of the gap). That passed our check. Against 9 measured levels in insulators, which are less surely assigned, HSE06 gave a value for 7, and was 0.54 eV off on average (8% of the insulator's calculated gap), mostly too low. That missed our marks, but beat predicting no change between like cases. Against 36 measured valence offsets at insulators, HSE06 was 0.73 eV off on average (36% of their size), mostly too low. That missed our marks, but beat predicting no change between like cases. HSE06's isotropic hyperfine couplings were a median of 22% from 9 measured ones. That missed our marks, but beat predicting no change between like cases. For GeO₂ on Ge(001), the HSE06 barrier for holes from Ge into amorphous GeO₂, as a mean over its interfaces, is 0.64 eV (16%) under the median of 3 laboratories' measurements, which span 0.9 eV. "], "members": [{"member": "a dangling bond on Ge, backed by three O, at H104, 3.6 Å into the amorphous GeO₂ from interface 2, Ge(001) under GeO₂", "note": "Bare: In r²SCAN charge 0 lies 0.48 eV lower, by its relaxation alone, once the defect has moved to a site nearby, which isn't counted here. With the passivant: In HSE06 these atoms have left their sites in the clean stack, by up to 1.5 Å: in charge 0, Al194. The energies and levels of such a charge include that rearrangement.", "HSE06": -4.27, "HISS": -4.58, "r²SCAN": -4.4}, {"member": "a dangling bond on Ge, backed by two Ge and one O, at H99, 0.8 Å into the Ge from interface 1, Ge(001) under GeO₂", "note": "At mid-gap HSE06 has the charge −1 when bare, and −2 with the passivant. With the passivant: In HSE06's charge −1 and −2 every held start rebonded, so that the defect left the site at which it was made, or spread into the glass. A level to a charge that stayed includes that rearrangement, which needn't be undone when the carrier returns. With the passivant: In r²SCAN charge 0 lies 0.46 eV lower, by its relaxation alone, once the defect has moved to a site nearby, which isn't counted here. With the passivant: In charge −1 the atoms ended in different forms in HSE06 and r²SCAN, so part of their difference is one of structure. With the passivant: In HSE06's charge −1 the unpaired carrier is diffuse, with 45% of its spin near the defect and at most 11% on any atom, and the level −1/−2 lies near or past a band edge. So that may be a shallow state which this small cell confines, and whose depth it can't give.", "HSE06": -2.55, "HISS": -2.74, "r²SCAN": -2.66}], "agreement": {"margin": 0.05, "all methods": {"on_each_member's_sign": {"agree": 2, "disagree": 0}, "on_each_pair's_order": {"agree": 1, "disagree": 0}}, "HISS against HSE06": {"on_each_member's_sign": {"agree": 2, "disagree": 0}, "on_each_pair's_order": {"agree": 1, "disagree": 0}, "mean_difference": -0.25, "mean_absolute_difference_as_percent_of_the_mean_size": 7.3, "mean_absolute_difference_in_changes_between_members_as_percent_of_their_mean_size": 7.0}, "r²SCAN against HSE06": {"on_each_member's_sign": {"agree": 2, "disagree": 0}, "on_each_pair's_order": {"agree": 1, "disagree": 0}, "mean_difference": -0.12, "mean_absolute_difference_as_percent_of_the_mean_size": 3.5, "mean_absolute_difference_in_changes_between_members_as_percent_of_their_mean_size": 1.2}}}]}